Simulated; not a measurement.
{"material": "amorphous Si₇₀B₂₅Zr₅ oxynitride with 55% N", "family": "silicate glasses and oxynitrides", "design": {"base": "Si", "second": "Zr", "second_percent": 5, "third": "B", "third_percent": 25, "fourth": null, "fourth_percent": 0, "nitrogen": 55}, "nominal_atomic_percent": {"B": 10.12, "N": 32.74, "O": 26.79, "Si": 28.33, "Zr": 2.02}, "method": "One cell of this glass, which learned potentials quenched from the melt and DFT then relaxed. One cell's values scatter about the glass's. Springs kept the hot anions from pairing. So fast a quench leaves more disorder than a real glass has, and the composition may really crystallise or unmix. VASP then calculated the cells in r²SCAN+rVV10 at one k-point, without spin. A cell counts as relaxed if no force is over 0.15 eV/Å. A learned potential proposes how the ions follow a strain or a field, and directions in which it slides are pinned. That can leave one cell's modulus a fifth too high. The moduli are Voigt's averages, an upper bound. Neighbours are counted within 1.32 times the cation's usual distance to its three nearest anions, and their means are over the cations. The mean bond length averages each kind of bond's median. The formation energy is from the elements' crystals and molecules, whose runs had their own cutoff and k-meshes, with no correction. The electrons' responses are plain r²SCAN's. The spectrum is of independent electrons on a finer mesh, with the empty bands raised by HSE06's shift. Tauc's line is fitted where α is 30,000 to 200,000 per cm, and no gap is given where it ends well below the cells' lowest transitions. The index is at 633 nm, from ε∞ in a finite field, with that spectrum's dispersion.", "check_against_measurements": {"summary": "Against measurements on dense films and bulk glasses of oxides and oxynitrides, this method's mean error, and its root-mean-square error in a change, were: density 1% low and 5% (45 cases); Young's modulus 18% low and 21% (29 cases); index 1% high and 3% (34 cases); dielectric constant κ 3% low and 37% (76 cases); Tauc gap 13% low and 23% (31 cases, and 1 with no value). Over amorphous materials of all sorts, they were 1% high and 2% for 50 bond lengths, and 1% high and 13% for 53 coordination numbers. No formation energy or thermal conductivity was compared.", "properties": {"density": {"bar": "met", "least_change_taken_as_resolved": "12%"}, "Young's modulus": {"bar": "missed, with an error in a change of 21% (23% among films), against a bar of 11% and 64% for predicting no change", "least_change_taken_as_resolved": "26%"}, "refractive index": {"bar": "missed, with an error in a change of 4.1% among films, against a bar of 3.5% and 19% for predicting no change", "least_change_taken_as_resolved": "7%"}, "dielectric constant κ": {"bar": "missed, with an error in a change of 37% (45% among films), against a bar of 15% and 90% for predicting no change", "least_change_taken_as_resolved": "57%"}, "Tauc gap": {"bar": "missed, with an error in a change of 23%, against a bar of 9% and 39% for predicting no change", "least_change_taken_as_resolved": "26%"}, "mean bond length": {"bar": "missed, with an error in a change of 2.7% among films, against a bar of 2% and 22% for predicting no change", "least_change_taken_as_resolved": "4%"}, "mean coordination number": {"bar": "missed, with an error in a change of 13% (15% among films), against a bar of 10% and 69% for predicting no change", "least_change_taken_as_resolved": "17%"}}}, "caution": "Some of these results are doubtful; see the notes after them.", "atoms_in_the_cell": {"B": 10, "N": 34, "O": 28, "Si": 30, "Zr": 2}, "density_g_per_cm3": 2.934, "youngs_modulus_gpa": 180.986, "mean_coordination": 3.905, "mean_bond_length_angstrom": 1.692, "formation_energy_ev_per_atom": -1.807, "static_dielectric_constant": 6.946, "refractive_index": 1.865, "tauc_gap_ev": 3.745, "bulk_modulus_gpa": 117.379, "shear_modulus_gpa": 72.801, "electronic_dielectric_constant": 3.387, "hse06_gap_between_levels_at_gamma_ev": 4.347, "failures": [], "structure_from_the_learned_potential": {"cubic_cell_side_angstrom": 10.523, "positions_angstrom": {"B": [[3.561, 5.63, 0.492], [10.296, 9.428, 3.054], [5.481, 3.547, 5.961], [9.582, 0.573, 5.981], [6.388, 9.839, 5.054], [5.339, 9.872, 8.853], [2.558, 1.374, 7.633], [4.549, 10.411, 6.71], [9.585, 4.966, 1.119], [3.483, 1.341, 3.307]], "N": [[4.601, 9.336, 7.729], [6.382, 8.366, 5.226], [7.996, 6.55, 4.702], [8.9, 8.477, 6.607], [1.331, 9.42, 2.985], [10.007, 0.299, 2.974], [0.986, 8.322, 0.434], [0.219, 5.573, 0.349], [2.289, 1.398, 4.202], [8.84, 1.415, 5.081], [10.441, 5.005, 4.859], [1.339, 6.427, 2.752], [0.856, 7.475, 5.797], [9.411, 3.105, 6.949], [0.817, 4.998, 7.681], [7.075, 10.263, 3.756], [8.978, 5.029, 2.508], [3.545, 0.875, 6.692], [3.915, 6.909, 6.4], [8.664, 3.978, 0.522], [4.135, 3.388, 5.37], [2.291, 5.365, 5.064], [9.063, 0.517, 7.36], [5.459, 8.655, 2.228], [1.815, 2.413, 6.882], [0.093, 2.39, 9.015], [7.665, 2.455, 8.97], [5.569, 9.188, 10.151], [0.205, 10.264, 5.51], [6.378, 4.798, 9.366], [3.757, 2.353, 2.359], [9.539, 8.462, 3.759], [3.334, 7.028, 0.742], [6.573, 2.628, 6.413]], "O": [[0.219, 9.566, 8.574], [6.314, 3.643, 2.142], [3.789, 8.834, 4.655], [4.407, 0.379, 3.5], [5.922, 0.576, 8.568], [4.525, 6.35, 4.151], [1.036, 0.492, 0.556], [4.982, 2.827, 0.114], [2.428, 7.968, 8.579], [1.944, 2.883, 0.342], [5.614, 4.914, 6.06], [8.137, 9.358, 9.214], [3.725, 4.995, 9.791], [2.429, 1.06, 8.945], [8.263, 2.147, 2.55], [8.924, 5.065, 8.786], [7.246, 7.096, 10.067], [4.856, 2.958, 8.223], [3.347, 4.786, 1.556], [7.986, 3.914, 4.617], [4.893, 6.953, 8.837], [8.016, 8.779, 1.297], [1.379, 3.671, 2.818], [5.987, 0.975, 1.6], [3.272, 9.706, 1.002], [5.633, 0.096, 5.819], [10.44, 7.173, 8.783], [7.063, 6.768, 7.435]], "Si": [[8.499, 0.899, 3.52], [7.952, 3.645, 2.045], [5.312, 2.454, 1.619], [4.8, 7.677, 5.139], [10.413, 5.604, 9.082], [8.891, 5.223, 4.224], [4.919, 3.948, 9.498], [2.986, 2.146, 5.634], [1.667, 9.679, 1.241], [10.146, 8.587, 5.421], [0.981, 8.302, 9.217], [1.21, 5.014, 3.707], [6.404, 6.415, 8.865], [0.893, 5.771, 6.099], [8.181, 2.832, 5.798], [7.903, 4.055, 9.552], [4.048, 5.25, 5.444], [2.561, 3.384, 1.735], [7.633, 7.425, 6.096], [1.418, 6.782, 1.114], [6.247, 2.065, 8.015], [9.186, 9.485, 8.009], [9.134, 1.97, 8.237], [3.886, 7.766, 7.872], [0.965, 0.343, 4.033], [1.317, 1.675, 9.988], [5.654, 10.291, 2.642], [4.406, 8.508, 0.845], [7.247, 8.689, 10.403], [0.502, 3.285, 7.512]], "Zr": [[2.298, 7.558, 4.278], [7.533, 8.042, 3.147]]}}, "structure_relaxed_by_dft": {"cubic_cell_side_angstrom": 10.521, "positions_angstrom": {"B": [[3.562, 5.634, 0.467], [10.295, 9.415, 3.034], [5.49, 3.548, 5.954], [9.58, 0.582, 5.978], [6.403, 9.843, 5.063], [5.344, 9.864, 8.849], [2.556, 1.358, 7.636], [4.553, 10.404, 6.71], [9.583, 4.968, 1.117], [3.477, 1.34, 3.298]], "N": [[4.602, 9.327, 7.726], [6.391, 8.369, 5.241], [7.997, 6.546, 4.719], [8.906, 8.474, 6.612], [1.335, 9.404, 2.983], [9.998, 0.285, 2.969], [0.989, 8.316, 0.435], [0.22, 5.57, 0.345], [2.281, 1.398, 4.194], [8.841, 1.418, 5.072], [10.442, 5.002, 4.869], [1.348, 6.429, 2.756], [0.872, 7.475, 5.795], [9.408, 3.096, 6.946], [0.813, 4.996, 7.688], [7.077, 10.265, 3.754], [8.978, 5.038, 2.514], [3.539, 0.864, 6.689], [3.913, 6.895, 6.399], [8.648, 3.987, 0.528], [4.131, 3.388, 5.38], [2.295, 5.354, 5.063], [9.045, 0.516, 7.353], [5.449, 8.652, 2.231], [1.813, 2.405, 6.886], [0.087, 2.379, 9.017], [7.658, 2.456, 8.968], [5.575, 9.194, 10.149], [0.199, 10.272, 5.511], [6.369, 4.801, 9.362], [3.751, 2.359, 2.355], [9.542, 8.461, 3.764], [3.339, 7.027, 0.727], [6.576, 2.636, 6.41]], "O": [[0.223, 9.575, 8.576], [6.309, 3.647, 2.159], [3.793, 8.843, 4.677], [4.399, 0.378, 3.498], [5.925, 0.572, 8.551], [4.497, 6.366, 4.141], [1.025, 0.487, 0.561], [4.994, 2.834, 0.111], [2.417, 7.957, 8.57], [1.939, 2.882, 0.339], [5.626, 4.921, 6.029], [8.142, 9.357, 9.22], [3.705, 4.98, 9.762], [2.431, 1.055, 8.955], [8.27, 2.146, 2.534], [8.917, 5.072, 8.791], [7.233, 7.098, 10.092], [4.849, 2.954, 8.212], [3.344, 4.788, 1.533], [7.992, 3.912, 4.602], [4.887, 6.958, 8.845], [8.03, 8.785, 1.307], [1.37, 3.677, 2.809], [5.986, 0.98, 1.606], [3.269, 9.706, 0.993], [5.643, 0.102, 5.824], [10.432, 7.177, 8.778], [7.065, 6.771, 7.45]], "Si": [[8.496, 0.9, 3.511], [7.95, 3.652, 2.057], [5.307, 2.459, 1.62], [4.813, 7.681, 5.151], [10.409, 5.607, 9.086], [8.895, 5.228, 4.229], [4.911, 3.945, 9.486], [2.98, 2.14, 5.636], [1.665, 9.673, 1.242], [10.155, 8.588, 5.43], [0.977, 8.305, 9.219], [1.205, 5.012, 3.711], [6.399, 6.421, 8.878], [0.9, 5.772, 6.104], [8.181, 2.833, 5.789], [7.893, 4.056, 9.552], [4.048, 5.246, 5.431], [2.558, 3.39, 1.729], [7.636, 7.421, 6.107], [1.424, 6.773, 1.113], [6.245, 2.061, 8.009], [9.187, 9.487, 8.012], [9.122, 1.962, 8.238], [3.88, 7.762, 7.871], [0.956, 0.339, 4.025], [1.311, 1.667, 9.992], [5.648, 10.286, 2.641], [4.408, 8.509, 0.842], [7.247, 8.698, 10.411], [0.498, 3.282, 7.513]], "Zr": [[2.325, 7.55, 4.279], [7.561, 8.042, 3.151]]}}, "notes_on_the_results": {"known_limit": "Over the 6 cells of amorphous Si₇₀B₂₅Zr₅ oxynitride with 55% N, 5 of the 61 B atoms have only two neighbours. The learned potential's fast quench often leaves such atoms, so boron's coordination here, and the properties that depend on it, needn't be a real glass's."}, "run_times": ["melt and quench on the learned potential PET-MAD-S 1.6 (with VASP's single points, to correct its pressure), 6 runs (96 to 104 atoms): 6,029 to 6,656 s each on 4 vCPUs (AMD EPYC).", "r²SCAN+rVV10 relaxation in VASP, 6 runs (96 to 104 atoms): 163 to 772 s each on 16 vCPUs (AMD EPYC).", "r²SCAN response to a field in VASP, 4 runs (96 to 104 atoms): 722 to 1,218 s each on 16 vCPUs (AMD EPYC, Intel Xeon).", "r²SCAN+rVV10 force constants in VASP, 4 runs (96 to 104 atoms): 462 to 734 s each on 16 vCPUs (AMD EPYC).", "r²SCAN+rVV10 elastic constants in VASP, 6 runs (96 to 104 atoms): 594 to 1,193 s each on 16 vCPUs (AMD EPYC, Intel Xeon).", "HSE06 levels in VASP, 4 runs (96 to 104 atoms): 104 to 141 s each on 16 vCPUs (AMD EPYC, Intel Xeon).", "r²SCAN optical spectrum in VASP, 4 runs (96 to 104 atoms): 407 to 693 s each on 16 vCPUs (AMD EPYC, Intel Xeon)."]}